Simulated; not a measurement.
{"formula": "C7H7KO6S", "space_group": "P-1", "property": "refractive index and optical absorption", "method": {"name": "r²SCAN+rVV10 by independent particles, moved to HSE06's gap, without excitons, local fields, phonons or spin–orbit coupling", "program": "dft", "known_error": "In our tests on 54 crystals with direct gaps over 1.2 eV, it missed the refractive index measured below the gap by 3% on average, while Abbe numbers were about a quarter too high, and absorption near the edge was often only half the measured."}, "notes": ["Local fields, which are strong in a molecule or a molecular ion, would lower the index most along its bonds, and can halve the birefringence, though they hardly changed a carbonate's.", "Coordinates of k are in the reciprocal axes of the conventional cell.", "The remaining notes are on the crystal's structure and ground state.", "The gap in r²SCAN+rVV10 is typically 20 to 30% too narrow, by our tests."], "caution": "The crystal's structure or ground state is in some doubt; see the notes after the results.", "values": {"refractive_index_at_long_wavelengths": 1.71, "electronic_permittivity": 2.93, "refractive_index_at_589_nm": 1.75, "refractive_index_at_589_nm_by_polarisation": {"at 10° from b": 1.54, "at 22° from a": 1.8, "nearly perpendicular to the ab plane": 1.89}, "birefringence_at_long_wavelengths": 0.302, "birefringence_at_589_nm": 0.353, "abbe_number": 23, "onset_of_direct_absorption_at_1_per_μm_eV": 4.36, "onset_above_band_gap_eV": 0.0, "onset_of_direct_absorption_at_10_per_μm_eV": 4.4, "direct_absorption_at_589_nm_per_μm": 0, "efficiency_of_an_ideal_solar_cell_0.5_μm_thick_by_direct_absorption_percent": 0.0}, "structure": {"cell": {"a": 5.941, "b": 6.537, "c": 12.358, "alpha": 92.8, "beta": 96.39, "gamma": 106.06}, "sites": [["K", "2i", 0.1013, 0.3149, 0.1086], ["H", "2i", 0.1899, 0.8581, 0.2483], ["H", "2i", 0.3358, 0.3584, 0.4679], ["H", "2i", 0.3585, 0.8747, 0.4417], ["H", "2i", 0.4066, 0.8323, 0.7132], ["H", "2i", 0.4204, 0.7381, 0.8746], ["H", "2i", 0.5081, 0.3822, 0.6636], ["H", "2i", 0.4781, 0.0114, 0.1302], ["C", "2i", 0.0208, 0.7539, 0.4981], ["C", "2i", 0.0755, 0.8082, 0.3103], ["C", "2i", 0.1172, 0.7603, 0.6147], ["C", "2i", 0.1683, 0.2651, 0.7183], ["C", "2i", 0.1696, 0.8167, 0.4186], ["C", "2i", 0.2232, 0.3157, 0.5312], ["C", "2i", 0.3187, 0.3271, 0.6397], ["O", "2i", 0.0072, 0.2959, 0.3137], ["O", "2i", 0.1511, 0.0988, 0.9062], ["O", "2i", 0.253, 0.4832, 0.907], ["O", "2i", 0.3508, 0.8314, 0.6331], ["O", "2i", 0.4639, 0.7056, 0.1406], ["O", "2i", 0.5247, 0.85, 0.8386], ["S", "2i", 0.2867, 0.2851, 0.8578]], "relaxed_in": "r²SCAN+rVV10", "starting_structure": "a measured one from the Crystallography Open Database"}, "ground_state": {"method": "r²SCAN+rVV10", "program": "dft", "energy_above_hull_meV_per_atom": 145, "magnetic_order": "none"}, "notes_on_the_results": {"notes": ["Every transition is moved up by 0.78 eV, which makes the least direct gap 4.36 eV, as in HSE06. That is also its band gap.", "The transition across r²SCAN+rVV10's least direct gap, at the zone-boundary point k = (0.5, 0, 0), is allowed: its Kane energy 2|p|²/m is 1.47 eV, as a mean over polarisations.", "Some polarisation reaches 1 per μm at 4.36 eV, and at 4.69 eV all of them do, a spread of 0.33 eV. The first polarisation lies at 24° from c and the last at 12° from b, 88° apart.", "Up to 11 eV, the mean ε₂, smoothed, has 5 peaks, of which the lowest in energy and the most prominent are 2.5 at 4.9 eV, 3.0 at 5.4 eV, 3.5 at 6.2 eV and 0.71 at 7.6 eV.", "The onsets share the error of HSE06's gap. In our tests on crystals other than halides to which it gave 4 to 6 eV, HSE06 missed 14 measured band gaps by 0.4 eV on average, nearly always too narrow, and 28 edges of absorption by as much, either way.", "The remaining notes are on the crystal's structure and ground state.", "Its volume ends 6% smaller than in the measured structure from which it began."]}, "run_times": {"this_property": ["HSE06 single point with band energies (44 atoms, 12 k-points, bands at 6 k-points): 35 s on 16 vCPUs (AMD EPYC).", "r²SCAN+rVV10 single point with independent-particle optics, 2 runs (44 atoms, 40 k-points): 30 s (1 k-point for the optics, 68 empty bands) and 3.6 min (109 empty bands) on 16 vCPUs (AMD EPYC).", "Together these used 75 vCPU-minutes."]}}